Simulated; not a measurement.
{"formula": "Ca2MnN2", "space_group": "C2/m", "property": "band gap", "method": {"name": "HSE06, without phonons or spin–orbit coupling", "program": "dft", "known_error": "In our tests on 44 magnetic insulators of 3d metals, HSE06 missed the measured gap, mostly an edge of absorption, by 0.7 eV on average, and was usually too wide."}, "notes": ["Whether the gap is direct is judged in the zone of the magnetic cell, which is twice as large as the crystal's primitive cell and folds its bands.", "HSE06 can hold up moments and open a false gap in a compound that is really a metal, as many with one d electron or a mixed valence are.", "The remaining notes are on the crystal's structure and ground state.", "r²SCAN can choose the wrong magnetic order, or give one to a crystal that really has none."], "values": {"band_gap_eV": 0.65, "gap_type": "direct", "least_direct_gap_eV": 0.65}, "structure": {"cell": {"a": 10.866, "b": 4.992, "c": 6.555, "beta": 118.79}, "sites": [["Ca", "4i", 0.0263, 0, 0.2628], ["Ca", "4i", 0.3229, 0, 0.8875], ["Mn", "4i", 0.3697, 0, 0.3725], ["N", "4i", 0.1918, 0, 0.1323], ["N", "4i", 0.4871, 0, 0.7049]], "relaxed_in": "r²SCAN", "starting_structure": "a calculated one from the Materials Project"}, "ground_state": {"method": "r²SCAN", "program": "dft", "energy_above_hull_meV_per_atom": 25, "band_gap_eV": 0.47, "magnetic_order": "antiferromagnetic"}, "run_times": {"this_property": ["HSE06 single point with band energies (20 atoms, 32 k-points, bands at 8 k-points, spin-polarised): 56 s on 16 vCPUs (AMD EPYC).", "PBEsol+U single point, 2 runs (20 atoms, 12 k-points, spin-polarised): 9 to 18 s each on 4 vCPUs (Intel Xeon).", "PBEsol+U search for the lowest filling of the orbitals (20 atoms, 12 k-points, spin-polarised, light settings): 17 s on 4 vCPUs (Intel Xeon Platinum 8488C).", "HSE06 single point with band energies (20 atoms, 32 k-points, bands at 8 k-points, spin-polarised): 5.2 min on 16 vCPUs (AMD EPYC).", "Together these used 1.7 vCPU-hours."]}}